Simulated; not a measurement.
{"formula": "BiTiSe2", "space_group": "C2/c", "property": "magnetic ground state among collinear orders", "method": {"name": "r²SCAN", "program": "dft", "known_error": "On metals with no moment on V to Ni or in an f shell in our tests, it told rightly whether a magnet has a net moment or is an antiferromagnet in 4 of 7, gave moments to 7 of 18 that have no magnetic order, and made weak magnets' moments several times too large. Its competing phases and elements may have used any of our builds. Put on one zero, their energies agreed within 0.13 meV per atom in nine of ten, but about one magnetic run in fifty ended in another state."}, "notes": ["The moments are spins alone, and a site's is that within a sphere whose radius is about 0.4 of its atom's shortest bond.", "The values with spin–orbit coupling rest on a further run, with no atom moved and the spins started along c. All the others leave it out.", "Without a U, r²SCAN can turn an insulating sulfide or selenide with moments into a metal, as r²SCAN did GaV₄S₈ in our tests, though most such metals had no gap in HSE06 either."], "caution": "Some of these results are doubtful; see the notes after them.", "structure": {"cell": {"a": 18.033, "b": 3.555, "c": 6.248, "beta": 96.6}, "sites": [["Bi", "4e", 0, 0.1638, 0.25], ["Ti", "4c", 0.25, 0.25, 0], ["Se", "8f", 0.1652, 0.2468, 0.3041]], "relaxed_in": "r²SCAN", "starting_structure": "a calculated one from the Alexandria database"}, "values": {"magnetic_order": "antiferromagnetic", "kind_of_order_is_decided_in_this_method": true, "net_moment_μB_per_formula_unit": 0.0, "site_moments_μB": {"Ti": [0.37, -0.37]}, "with_spin_orbit": {"sizes_of_spin_moments_μB": {"Ti": 0.25}}, "without_it_on_the_same_k_points": {"sizes_of_spin_moments_μB": {"Ti": 0.35}}, "list_of_orders": [{"order": "the ground state's order (spins opposed in none of the Ti–Ti pairs at 3.55 Å, half at 3.58 Å and all at 9.21 Å)", "energy_meV_per_magnetic_atom": -1.5}, {"order": "spins opposed in none of the Ti–Ti pairs at 3.55 Å, none at 3.58 Å and all at 9.21 Å (0.2 μB on Ti)", "energy_meV_per_magnetic_atom": -1.1}, {"order": "parallel spins (0.2 μB on Ti)", "energy_meV_per_magnetic_atom": 0}]}, "ground_state": {"method": "r²SCAN", "program": "dft", "energy_above_hull_meV_per_atom": 69}, "notes_on_the_results": {"notes": ["By their coarse meshes of k-points, the list's energies can be several meV off.", "Spins are parallel out to 3.56 Å, and opposed in half of the Ti–Ti pairs at 3.59 Å. DFT often gives a metal weak moments that the real one lacks, so this one's may not be real.", "This is the lowest state found from nine collinear starts. The list's distances and energies, per Ti, are from rougher runs with fewer k-points, on the structure relaxed from parallel spins. With the two compared states relaxed and with the full k-points, this state lies 5.2 meV per Ti below the state without moments.", "In its magnetic order, a distortion shifts atoms by up to 0.03 Å, which is averaged out in the structure that is given. Before that averaging, Ti has 6 Se at 2.55 to 2.59 Å."]}}